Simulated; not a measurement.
{"formula": "RuAuZn2", "space_group": "P4/mmm", "property": "optical response and colour of a metal", "method": {"name": "r²SCAN", "program": "dft", "known_error": "In our tests on 21 metals, its reflectance near 633 nm missed the measured one by 4 percentage points in the median, but by 19 to 28 in copper, TiN and AuAl₂, and in an earlier test by 38 in VN."}, "notes": ["The spectrum is that of independent particles, without local fields or spin–orbit coupling. The free electrons' damping isn't calculated, but taken as 0.1 eV. The transitions between bands are smeared by 0.1 eV, and their lifetimes, which would smooth peaks and dips, are left out.", "A reflectance is a flat surface's at normal incidence, and the colour is that of its mirror reflection in daylight. They and ε are means over polarisations. The film is free-standing and has that mean ε, and the sunlight is AM1.5G. The sphere is far smaller than the wavelength, and a value for a range is a mean over photon energy.", "r²SCAN puts the filled d bands of Au too high, so any transitions from them begin too low, in a true metal by some tenths of an eV. These are the figures of the magnetic order that is given, and can change much with that order. The plasma energy and colour can be far off if the moments are false.", "The lowest plasmon is taken as the first energy at which ε₁ rises through zero with an ε₂ under 2, or under 5 if that zero is sharp."], "caution": "The crystal's structure or ground state is in some doubt; see the notes after the results.", "values": {"unscreened_plasma_energy_of_free_electrons_eV": 5.17, "least_unscreened_plasma_energy_over_polarisations_eV": 4.94, "polarisation_of_plasmon_and_onset": "none, as they are those of the mean ε", "lowest_plasmon_eV": null, "interband_onset_eV": null, "reflectance_percent": {"450 nm": 53, "550 nm": 54, "633 nm": 59, "650 nm": 58}, "permittivity_at_633_nm": {"ε1": -4.9, "ε2": 21}, "interband_ε2": {"0.5 eV": 51, "0.75 eV": 29, "1 eV": 23, "1.25 eV": 24, "1.5 eV": 25, "2 eV": 20, "3 eV": 11, "5 eV": 8.2}, "plasmonic_quality_−ε1/ε2_at_633_nm": 0.23, "colour_CIELAB": {"L*": 79, "a*": 3, "b*": 2, "C*": 4}, "sunlight_absorbed_by_an_opaque_piece_percent": 40, "daylight_through_a_10_nm_film_percent": 26, "width_of_hyperbolic_range_eV": 0.0, "absorption_of_a_small_sphere_in_water_um2_per_um3": {"400 to 700 nm": 17, "700 to 1350 nm": 5.8}, "mean_interband_ε2_from_800_to_2500_nm": 28}, "structure": {"cell": {"a": 3.125, "c": 5.898}, "sites": [["Ru", "1a", 0, 0, 0], ["Au", "1b", 0, 0, 0.5], ["Zn", "2h", 0.5, 0.5, 0.2291]], "relaxed_in": "r²SCAN", "starting_structure": "a calculated one from the Alexandria database"}, "ground_state": {"method": "r²SCAN", "program": "dft", "energy_above_hull_meV_per_atom": 67, "magnetic_order": "ferromagnetic", "kind_of_order_is_decided_in_this_method": false}, "notes_on_the_results": {"notes": ["The free electrons' plasma energy is 5.17 eV (5.3 across c and 4.9 along c). The mean ε₁ first rises through zero at 3.54 eV, but with an ε₂ of 8.3 that is too damped to count as a plasmon. The mean ε has no plasmon up to 24 eV.", "The mean ε₂ of the transitions between bands is already over 1 at 0.3 eV, the lowest energy that is looked at, so no onset is given.", "At 633 nm, by axis, ε is −8.6 + 23i across c and 2.3 + 16i along c. Depending on the polarisation, it reflects 64% across c and 48% along c, a contrast of 16 points.", "The absorption of a small sphere of it in water has no strong, clear peak between 0.5 and 5 eV, but rises to 58 μm² per μm³ by 5 eV. The sphere's plasmon needs ε₁ near −3.5 and a small ε₂.", "From 5.53 eV to 7.41 eV, ε₁ is negative for one polarisation and positive for another, and that is the widest of several such stretches. But to count as hyperbolic it has to be larger in size than ε₂ in both, and no such range is 0.05 eV wide. Within that stretch it comes nearest at 5.76 eV, where ε is −0.96 + 7.3i across c and 0.56 + 6.2i along c.", "The remaining notes are on the crystal's structure and ground state.", "Another structure of this formula, one from Alexandria in space group P4/mmm too but with its atoms arranged differently, lies 61 meV per atom below the crystal.", "The magnetic order is undecided, since the lowest states are too close to rank with confidence. DFT often gives a metal weak moments that the real one lacks, so this one's may not be real."]}, "run_times": {"this_property": ["r²SCAN single point with independent-particle optics (4 atoms, 3,584 k-points, 1,792-point k-mesh for the optics, 55 bands, k·p interpolation between the k-points, spin-polarised): 2.1 min on 4 vCPUs (Intel Xeon)."]}}